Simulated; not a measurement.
{"formula": "NiFe(BO3)2", "space_group": "R-3", "property": "band gap", "method": {"name": "HSE06, without phonons or spin–orbit coupling", "program": "dft", "known_error": "In our tests HSE06 and r²SCAN disagreed on which magnets are half-metals, as on Co₂MnSi and Co₂FeSi, and we have no test of one spin's gap against measurement."}, "notes": ["HSE06 exaggerates a metal's splitting of the spins, and can make a half-metal of one that really has no such gap, or no moments.", "The calculation keeps the crystal's symmetry, so it could miss a gap that needs orbitals or charges to order, or atoms to pair.", "The remaining notes are on the crystal's structure and ground state.", "r²SCAN+U can choose the wrong magnetic order, or give one to a crystal that really has none."], "caution": "The crystal's structure or ground state is in some doubt; see the notes after the results.", "structure": {"cell": {"a": 4.598, "c": 14.407}, "sites": [["Ni", "3a", 0, 0, 0], ["Fe", "3b", 0, 0, 0.5], ["B", "6c", 0, 0, 0.2499], ["O", "18f", 0.0031, 0.3001, 0.2495]], "relaxed_in": "r²SCAN+U (U = 2.4 eV on Ni and 2.5 eV on Fe)", "starting_structure": "a calculated one from the Open Quantum Materials Database"}, "values": {"band_gap_eV": 0.0, "gap_of_one_spin_eV": 3.42, "sizes_of_the_largest_moments_within_atomic_spheres_μB": {"Fe": 3.98, "Ni": 1.51}}, "ground_state": {"method": "r²SCAN+U", "program": "dft", "energy_above_hull_meV_per_atom": 51, "band_gap_eV": 0.0, "magnetic_order": "ferromagnetic"}, "notes_on_the_results": {"notes": ["It is a half-metal in HSE06: the minority spin has a gap of 3.42 eV, with the Fermi level about 0.9 eV above the gap's lower edge.", "HSE06's result is from a start with the d or f orbitals filled another way.", "From the usual start a spin shrank or turned over, and the run ended 131 meV per atom higher, with no atom moved.", "In r²SCAN+U it is a half-metal too.", "The remaining notes are on the crystal's structure and ground state.", "The Fe ions lie on a symmetry axis and, by a rough count from the net moment, may have their d level partly filled, and no run started from a Jahn–Teller distortion that alternates from ion to ion. So r²SCAN+U could have missed a gap that needs such a distortion, or an order of the orbitals or charges.", "The crystal comes out as a metal with its U, which suits insulators: a U favours moments, and an order of charges or orbitals that would open a gap can be missed."]}, "run_times": {"this_property": ["HSE06 single point with band energies, 2 runs (10 atoms, 196 k-points, bands at 8 k-points, spin-polarised): 3.1 to 9.9 min each on 16 vCPUs (AMD EPYC).", "PBEsol+U single point, 2 runs (10 atoms, 25 k-points, spin-polarised): 4 to 5 s each on 4 vCPUs (AMD EPYC).", "PBEsol+U search for the lowest filling of the orbitals (10 atoms, 25 k-points, spin-polarised, light settings): 4 s on 4 vCPUs (AMD EPYC).", "Together these used 3.5 vCPU-hours."]}}